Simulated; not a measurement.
{"formula": "Fe6NiP4", "space_group": "P-6m2", "property": "relaxed structure and formation energy", "method": {"name": "r²SCAN", "program": "dft", "known_error": "On magnetic metals in our tests, it missed measured formation enthalpies by 0.08 eV per atom and volumes by 2% on average. Its competing phases and elements may have used any of our builds. Put on one zero, their energies agreed within 0.13 meV per atom in nine of ten, but about one magnetic run in fifty ended in another state."}, "notes": ["A learned potential took the relaxation's first steps, and DFT finished it. No distortion of lower symmetry was looked for, except any that an order of spins or orbitals brings, so the crystal may be unstable against one.", "The hull is built from a list of measured and predicted phases of these elements, in the same method. Most of those were relaxed by a learned potential and then loosely by DFT, which in a few left the potential's cell as it was.", "In our tests the cohesive energies of 22 transition metals missed by 0.4 eV per atom on average, and a compound carries its elements' errors in proportion.", "The states at the Fermi level are averaged over about 0.1 eV.", "A label such as Fe1 counts that element's sites, in the structure's order.", "The formation energy is relative to ferromagnetic bcc Fe, ferromagnetic fcc Ni and black P (measured enthalpies usually start from red P or else from white P, which lies higher).", "Our list of phases has no other structure of this formula, so none was compared.", "r²SCAN puts the magnetic metals Cr, Fe and Co too low in energy beside many of their compounds, so one that has been made can seem unstable, most of all where that element is among its competing phases. In our tests, the formation energies of CoSb, Co₂P, Zr₂Co, HfCo₂, FeGe, FeSi and Cr₃Si lay about 0.1 to 0.2 eV per atom above measured ones, but those of Pt's alloys with Cr or Fe (CrPt₃, FePt, FePt₃ and Fe₃Pt) lay about as far below.", "r²SCAN can give a metal moments that are too large, or that the real one lacks, and can choose the wrong order."], "caution": "Some of these results are doubtful; see the notes after them.", "structure": {"cell": {"a": 6.764, "c": 3.165}, "sites": [["Fe", "3j", 0.5385, 0.4615, 0], ["Fe", "3k", 0.1972, 0.8028, 0.5], ["Ni", "1a", 0, 0, 0], ["P", "1c", "1/3", "2/3", 0], ["P", "3k", 0.8312, 0.1688, 0.5]], "relaxed_in": "r²SCAN", "before_relaxation": {"source": "a calculated one from the Alexandria database", "space_group": "P-6m2", "cell": {"a": 6.876, "c": 3.01}, "sites": [["Fe", "3j", 0.5379, 0.4621, 0], ["Fe", "3k", 0.1942, 0.8058, 0.5], ["Ni", "1a", 0, 0, 0], ["P", "1c", "1/3", "2/3", 0], ["P", "3k", 0.8278, 0.1722, 0.5]]}}, "values": {"formation_energy_eV_per_atom": -0.272, "energy_above_hull_meV_per_atom": 107, "cohesive_energy_eV_per_atom": 4.47, "band_gap_eV": 0.0, "states_at_fermi_level_per_eV_per_atom": 0.51, "unenhanced_sommerfeld_coefficient_mJ_per_K2_per_mol_of_atoms": 1.2, "density_g_per_cm3": 6.86, "volume_Å3_per_atom": 11.4, "magnetic_order": "antiferromagnetic", "kind_of_order_is_decided_in_this_method": false, "net_moment_μB_per_formula_unit": 0.0, "dimensions_of_bonding": 3, "is_polar": false, "nearest_neighbours_Å": {"Fe–P": 2.16, "Ni–P": 2.53}, "neighbours": {"Fe1": "5 P (4 at 2.36 and 1 at 2.40 Å) and 6 Fe (2 at 2.60 and 4 at 2.64 Å)", "Fe2": "4 P (2 at 2.16 and 2 at 2.25 Å), 6 Fe (4 at 2.64 and 2 at 2.76 Å) and 2 Ni at 2.80 Å [FeP₄ tetrahedron, angles 90 to 116°]", "Ni": "6 P at 2.53 Å and 6 Fe at 2.80 Å [NiP₆ trigonal prism]", "P1": "9 Fe (6 at 2.25 and 3 at 2.40 Å)", "P2": "6 Fe (2 at 2.16 and 4 at 2.36 Å) and 2 Ni at 2.53 Å"}, "shortest_distances_of_other_pairs_Å": {"Ni–Ni": 3.16}, "lowest_mixture_of_other_formulas": [{"formula": "FeP", "space_group": "Pnma", "share_of_atoms": 0.364, "formation_energy_eV_per_atom": -0.45, "structure_is_from": "the Materials Project"}, {"formula": "Fe3P", "space_group": "I-4", "share_of_atoms": 0.364, "formation_energy_eV_per_atom": -0.264, "structure_is_from": "the Materials Project"}, {"formula": "FeNiP", "space_group": "Pnma", "share_of_atoms": 0.273, "formation_energy_eV_per_atom": -0.436, "structure_is_by_analogy": true}], "energy_above_that_mixture_meV_per_atom": 107}, "notes_on_the_results": {"notes": ["Through its 5 P, Fe1 shares edges with 8 Fe and 2 Ni, and corners with 12 Fe (Fe–P–Fe 120 to 135°) and 4 Ni. Through its 4 P, Fe2 shares edges with 6 Fe and 2 Ni, and corners with 14 Fe (Fe–P–Fe 90 to 138°). Through its 6 P, Ni shares faces with 2 Ni, edges with 12 Fe, and corners with 12 Fe.", "The magnetic order is undecided, since the lowest states are too close to rank with confidence.", "In its magnetic order, a distortion strains the crystal by up to 0.6% and shifts atoms by up to 0.07 Å, which is averaged out in the structure that is given."]}, "run_times": {"relaxation_and_ground_state": ["The learned potential PET-OMat, first guess at the structure, which DFT may not use (11 atoms): 10 s on 4 vCPUs (Intel Xeon).", "r²SCAN single point, 5 runs (11 atoms, spin-polarised): from 55 s (468 k-points, light settings) to 4.2 min (504 k-points, light settings) on 4 vCPUs (AMD EPYC), summing to 11 min.", "r²SCAN relaxation, 8 runs (spin-polarised): from 20 s (11 atoms, 432 k-points, 6 steps) to 68 s (22 atoms, 144 k-points, 7 steps) on 16 vCPUs (AMD EPYC), summing to 5.7 min.", "r²SCAN single point, 8 runs (11 atoms): from 13 s (468 k-points, light settings) to 32 s (432 k-points, spin-polarised, light settings) on 4 vCPUs (AMD EPYC), summing to 2.9 min.", "r²SCAN single point, 22 runs (spin-polarised): from 11 s (11 atoms, 468 k-points, light settings) to 1.7 min (22 atoms, 324 k-points, light settings) on 16 vCPUs, summing to 11 min.", "r²SCAN single point with band energies (22 atoms, 512 k-points, bands at 170 k-points, spin-polarised): 93 s on 16 vCPUs (AMD EPYC).", "Together these used 5.8 vCPU-hours."]}}